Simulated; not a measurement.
{"formula": "La(CN2)F", "space_group": "Cmcm", "property": "band gap under pressure", "method": {"name": "r²SCAN, from cells of slightly less and more volume with the shape and atoms relaxed, at 0 K", "program": "dft", "known_error": "In our tests of r²SCAN on nine mostly stiff crystals without moments, the gap's dE/d ln V was on average 1.0 eV from the measured one and its dE/dP 7 meV per GPa, though a soft crystal's error per GPa can be many times that."}, "notes": ["The remaining notes are on the crystal's structure and ground state.", "The gap in r²SCAN is typically 20 to 30% too narrow, by our tests."], "caution": "Some of these results are doubtful; see the notes after them.", "values": {"gap_slope_with_pressure_meV_per_GPa": null, "gap_slope_with_log_volume_eV": null, "least_direct_gap_slope_with_log_volume_eV": null, "hydrostatic_bulk_modulus_GPa": 104}, "structure": {"cell": {"a": 3.876, "b": 8.735, "c": 7.841}, "sites": [["La", "4c", 0, 0.2774, 0.25], ["C", "4a", 0, 0, 0], ["N", "8f", 0, 0.1316, 0.5525], ["F", "4c", 0, 0.5822, 0.25]], "relaxed_in": "r²SCAN", "starting_structure": "a calculated one from the Materials Project"}, "ground_state": {"method": "r²SCAN", "program": "dft", "energy_above_hull_meV_per_atom": 0, "band_gap_eV": 3.12, "magnetic_order": "none"}, "notes_on_the_results": {"notes": ["With 2% less and more volume (steps of 0.02 in ln V), and the shape and atoms relaxed, the pressure changes by +2.21 and −1.94 GPa, which is a bulk modulus of 104 GPa. Each 1% of volume changes a by 0.20%, b by 0.37% and c by 0.43%.", "The r²SCAN gap changes by −5 meV when squeezed and by −4 meV when stretched. Those make no single slope. The squeezed side alone gives a dE/d ln V of 0.24 eV and the stretched side −0.21, and neither counts as a result.", "The least direct gap changes by −5 meV when squeezed and by −4 meV when stretched. Those make no single slope. The squeezed side alone gives a dE/d ln V of 0.24 eV and the stretched side −0.21, and neither counts as a result."]}, "run_times": {"this_property": ["r²SCAN relaxation in a fixed cell, 8 runs (10 atoms, 320 k-points): from 8 s (1 step) to 27 s (4 steps) on 16 vCPUs (AMD EPYC), summing to 2.2 min.", "r²SCAN single point with band energies, 3 runs (10 atoms, 80 k-points, bands at 49 k-points): 10 to 11 s each on 4 vCPUs (AMD EPYC), summing to 31 s.", "Together these used 37 vCPU-minutes."]}}